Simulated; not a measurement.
{"formula": "Ga2SbAs", "space_group": "I-42d", "property": "point defect", "of": {"defect": "Sb on As's site"}, "method": {"name": "HSE06 supercell at one k-point, with the atoms held where r²SCAN+rVV10 left them after a search in PBEsol, and corrected for its size", "program": "VASP 6.6.1, with our DFT code for the band gap and the permittivities, and pydefect 0.10.1 for the correction", "known_error": "This sort of defect wasn't checked systematically, but donors' levels deeper than 0.1 eV were 0.3 eV from measured ones on average, and anion vacancies' 0.5 eV."}, "notes": ["Charges from +2 to −2 were calculated, in a supercell of 48 atoms whose images lie 11.0 Å apart. There, at one mean-value k-point, away from Γ, VASP relaxed twelve defect structures with PBEsol, and then, with r²SCAN+rVV10, the best at each charge that the defect held. A relaxation stops, often at its first step in the second functional, once it is predicted to gain under 4 meV more in the first or 8 meV in the second, and that gain is counted. One that runs out of steps may have up to 50 meV left. The size correction (after Kumagai and Oba) uses a static permittivity of 15.0 to 15.2 by axis.", "An electron that might trap itself beside it wasn't sought. Only the nearest neighbours are listed, so longer bonds may be left out.", "The remaining notes are on the crystal's structure and ground state.", "Without spin–orbit coupling, a narrow gap in r²SCAN+rVV10 of a compound of Sb, Te, Hg or Tl can be too wide as well as too narrow.", "With spin–orbit coupling a gap in r²SCAN+rVV10 is usually too narrow, so it needn't be nearer the real one than the gap without."], "structure": {"cell": {"a": 5.88, "c": 11.717}, "sites": [["Ga", "8d", 0.2749, 0.25, 0.125], ["Sb", "4a", 0, 0, 0], ["As", "4b", 0, 0, 0.5]], "relaxed_in": "r²SCAN+rVV10", "starting_structure": "a calculated one from the Alexandria database"}, "values": {"host_band_gap_eV": 1.07, "stable_charges": [0], "transition_levels": []}, "ground_state": {"method": "r²SCAN+rVV10", "program": "our DFT code", "energy_above_hull_meV_per_atom": 17, "magnetic_order": "none"}, "notes_on_the_results": {"notes": ["VASP then ran HSE06 on one of the defect's structures and on the perfect cell, with the atoms held. Those are the states that were stable in r²SCAN or might become so, and the hybrid hasn't tested any other charge. The valence-band top is the perfect cell's highest level, moved by r²SCAN's step from its k-point to the true top, and the gap of 1.1 eV is HSE06's by our DFT code. These values leave out spin–orbit coupling, which narrows the ground state's gap by 0.15 eV.", "The defect is neutral at every Fermi level, with no level found in the gap. No positive state was found to be stable in the gap. No negative state was found to be stable in the gap.", "Counting from the valence-band top, the study from r²SCAN+rVV10's energies, in the same gap, has no level in the gap.", "At a charge of 0, it has 4 Ga at 2.60 Å, where As had 4 Ga at 2.46 Å."]}, "run_times": {"this_property": ["Our DFT code, r²SCAN single point, 2 runs (8 atoms): 12 s (200 k-points) and 13 s (75 k-points) on 4 vCPUs.", "Our DFT code, r²SCAN single point with band energies, 3 runs (8 atoms): from 8 s (5×5×5 k-mesh, bands at 4 k-points) to 15 s (147 k-points, bands at 3 k-points) on 4 vCPUs (Intel Xeon), summing to 37 s.", "Our DFT code, HSE06 single point with band energies (8 atoms, 75 k-points, bands at 2 k-points): 61 s on 16 vCPUs (AMD EPYC).", "Our DFT code, r²SCAN DFPT Γ-point phonons, permittivity and Born charges with their ground state (8 atoms, 200 k-points, further k-points of its own for the field's response): 78 s on 16 vCPUs (AMD EPYC).", "pydefect, finite-size charge corrections, 11 runs: 2 to 4 s each on 4 vCPUs (AMD EPYC), summing to 30 s.", "Its runs, timed or not, include those on the perfect crystal, and the semilocal search for the defect's structures."]}}